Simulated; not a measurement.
{"formula": "MnS2", "space_group": "Pa-3", "property": "relaxed structure and ground state", "method": {"name": "LDA", "program": "dft", "in_general": "The crystal is relaxed with density functional theory in a plane-wave PAW code, using LDA, the local density approximation, with spin. DFT starts from a learned potential's guess (PET-MAD or PET-OMat) where that lies near the starting structure, and from the starting structure too where the guess goes far. A few collinear magnetic orders are tried wherever a moment survives, and the relaxation keeps the starting symmetry unless such an order lowers it. All this is at 0 K, for perfectly ordered crystals, without zero-point energy, spin–orbit coupling, a Hubbard U or long-range dispersion forces.", "caveats": ["The ground state's runs didn't search the filling of the open d or f shell, so a state of lower energy, perhaps with a gap, may have been missed.", "Its PAW files were made for PBE, and in tests two programs' LDA formation energies typically differed by 0.01 eV per atom, and by 0.02 in oxides."]}, "structure": {"cell": {"a": 5.392}, "sites": [["Mn", "4a", 0, 0, 0], ["S", "8c", 0.3793, 0.3793, 0.3793]], "relaxed_in": "LDA", "starting_structure": "a measured one from the Crystallography Open Database", "before_relaxation": {"space_group": "Pa-3", "cell": {"a": 6.097}, "sites": [["Mn", "4a", 0, 0, 0], ["S", "8c", 0.4012, 0.4012, 0.4012]]}}, "values": {"volume_Å3_per_atom": 13.07, "density_g_per_cm3": 5.04, "formation_energy_eV_per_atom": -0.629, "band_gap_eV": 0.0, "magnetic_order": "ferromagnetic", "net_spin_moment_μB_per_formula_unit": 1.0, "largest_atomic_spin_moment_μB": 0.98}, "measured": ["The calculation began from the structure of COD 9008044 (Zeitschrift fur Kristallographie 89 182 1934)."], "notes_on_the_results": {"notes": ["Relaxed MnS₂: space group Pa-3, 12 atoms in the primitive cell, 13.07 Å³ per atom, 5.04 g/cm³", "Neighbours: Mn has 6 S at 2.24 Å [MnS₆ octahedron, angles 85 to 95°]. S has 3 Mn at 2.24 Å and 1 S at 2.25 Å. The shortest Mn–Mn distance is 3.81 Å.", "Formation energy: −0.629 eV per atom, from α-Mn (space group I-43m) and orthorhombic S₈ (space group Fddd).", "Magnetism: ferromagnetic, with a net moment of 1.00 μB per formula unit (μ₀M = 0.299 T). The moments within atomic spheres, whose radii are about 0.4 of each atom's shortest bond and so grow with it, are Mn 0.98, S −0.04 μB.", "This is the lowest state found from 26 collinear starts. On the structure relaxed from parallel spins, rougher runs with fewer k-points give the states these energies in meV per Mn, by the share of Mn–Mn pairs that are opposed: parallel, 0; 2/3 at 3.81 Å and none at 5.39 Å, +22; 1/4 at 3.81 Å and half at 5.39 Å, +24; 1/3 at 3.81 Å and 1/3 at 5.39 Å, +25. With each relaxed and with the full k-points, the best other state lies 22 meV per Mn higher. The list leaves out further states, from +26 up.", "The starting symmetry leaves electrons in a partly filled degenerate level, so strains that split it were tried too, and led to this state. The crystal then relaxed back to that symmetry, or nearly.", "Band gap (LDA): none, so it is a metal. The density of states at the Fermi level, averaged over about 0.1 eV, is 0.75 per eV per atom. Its spin polarisation is 99%, in favour of the minority spin. It isn't a half-metal: the majority spin has a gap of 0.18 eV, but the Fermi level lies 0.27 eV above it."]}, "run_times": {"this_calculation": ["The learned potential PET-OMat, first guess at the structure, which DFT may not use (12 atoms): 10 s on 4 vCPUs (Intel Xeon).", "LDA single point, 23 runs: from 2 s (12 atoms, 250 k-points, light settings) to 43 s (24 atoms, 64 k-points, spin-polarised, light settings) on 4 vCPUs, summing to 5.6 min.", "LDA single point, 13 runs (spin-polarised): from 5 s (24 atoms, 5×5×5 k-mesh, light settings) to 1.7 min (48 atoms, 256 k-points) on 16 vCPUs, summing to 5.1 min.", "LDA relaxation, 8 runs (spin-polarised): from 8 s (12 atoms, 250 k-points, 2 steps) to 2.6 min (24 atoms, 48 k-points, 14 steps) on 16 vCPUs, summing to 7.1 min.", "LDA single point with band energies (12 atoms, 9×9×9 k-mesh, bands at 98 k-points, spin-polarised): 13 s on 16 vCPUs (Intel Xeon).", "LDA single point with band energies (12 atoms, 9×9×9 k-mesh, bands at 12 k-points, spin-polarised): 13 s on 4 vCPUs (AMD EPYC).", "Together these used 3.7 vCPU-hours."]}}